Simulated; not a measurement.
{"formula": "Mg5ZnO6", "space_group": "C2/m", "property": "point defect", "of": {"defect": "interstitial H"}, "method": {"name": "r²SCAN supercell at one k-point, searched from several starting structures in PBEsol, corrected for its size, and set against HSE06's band edges", "program": "VASP 6.6.1, with our DFT code for the band edges and the permittivity, and pydefect 0.10.1 for the correction"}, "notes": ["Charges from +1 to −1 were calculated, in a supercell of 96 atoms whose images lie 10.3 Å apart. There, at one mean-value k-point, away from Γ, VASP relaxed twelve defect structures with PBEsol, and then, with r²SCAN, the best at each charge that the defect held. A relaxation stops, often at its first step in the second functional, once it is predicted to gain under 4 meV more in the first or 8 meV in the second, and that gain is counted. One that runs out of steps may have up to 50 meV left. The size correction (after Kumagai and Oba) uses a static permittivity of 11.3 to 11.4 by axis.", "Only its likeliest places were calculated, so a lower one may have been missed. Only the nearest neighbours are listed, so longer bonds may be left out. HSE06 often makes so wide a gap too narrow, by a few tenths of an eV or, in the widest, by over 2 eV, so levels may lie further from one edge or both than is given, and one just inside the true gap may be missed. The edges' error also passes into the formation energies of charged states, and of those with a shallow or localised carrier.", "The remaining notes are on the crystal's structure and ground state.", "The gap in r²SCAN is typically 20 to 30% too narrow, by our tests."], "caution": "Some of these results are doubtful; see the notes after them.", "values": {"host_band_gap_eV": 5.5, "stable_charges": null, "transition_levels": [{"charges": "+1/0", "above_valence_band_eV": null, "below_conduction_band_eV": null}, {"charges": "0/-1", "above_valence_band_eV": null, "below_conduction_band_eV": null}], "formation_energy_with_fermi_level_at_valence_band_top_eV": {"+1": -0.59, "0": null, "-1": 8.16}, "formation_energy_with_fermi_level_in_mid_gap_eV": 2.16, "growth_for_these_energies": {"favours_the_defect": "most", "chemical_potentials_from_elements_at_0_K_eV": {"H": -0.71}, "in_equilibrium_with": ["H₂ gas at 1000 K and 1 bar"]}, "unpaired_electrons": {"+1": 0, "0": 1, "-1": 0}}, "structure": {"cell": {"a": 5.164, "b": 8.94, "c": 5.163, "beta": 109.51}, "sites": [["Mg", "2a", 0, 0, 0], ["Mg", "4g", 0, 0.3346, 0], ["Mg", "4h", 0, 0.1669, 0.5], ["Zn", "2d", 0, 0.5, 0.5], ["O", "4i", 0.2467, 0, 0.7535], ["O", "8j", 0.2472, 0.1687, 0.2479]], "relaxed_in": "r²SCAN", "starting_structure": "a calculated one from the Alexandria database"}, "ground_state": {"method": "r²SCAN", "program": "our DFT code", "energy_above_hull_meV_per_atom": 15, "magnetic_order": "none"}, "notes_on_the_results": {"notes": ["Aligned by the mean electrostatic potential, HSE06's valence-band top lies 0.93 eV below r²SCAN's, and its conduction-band bottom 0.13 eV above r²SCAN's, whose gap is 4.44 eV with the supercell's settings. Unless it is said below, a deep level stays put while those edges move, so its depth changes by that edge's shift.", "The charges' crossing (+1/−1) lies 4.37 eV above the valence-band top.", "At a charge of +1, it has 1 O at 0.96 Å. At a charge of −1, it has 1 Zn at 1.52 Å and 3 Mg at 1.89 Å. At a charge of 0 the defect has the localised electron. 29% of its orbital is on one Zn, with 51% in all on five O and 12% on one H nearby. The Zn's 5 bonds to O, of 1.94 to 2.18 Å, change by between −0.03 and +0.13 Å. Another bond of 0.96 Å, between one H and one O, lengthens by 0.22 Å.", "The following capture's numbers are only for information, and aren't settled, since the energy of one of its two charges isn't. At a charge of 0 the defect can capture a hole from the valence-band top, which frees 3.98 eV. The atoms then move, by 2.0 amu^½ Å in mass-weighted distance, and give 2.06 eV to phonons, so the emission peaks at 1.92 eV. Of that relaxation, 0.46 eV is the correction for the cell's size, mostly for the ions' polarisation beyond it. The motion and its forces are only those within the cell. By the forces that set off that motion, the phonons' mean energy is 180 meV, and so the Huang–Rhys factor is 11. That makes the band 1.43 eV wide at half its height in the cold, and 1.43 eV at 300 K. The two states' parabolas cross 0.45 eV up, which is the classical barrier to capture without light. Any error in HSE06's gap passes into these energies.", "At a charge of 0 the electron is loosely trapped. In our tests such ones came out up to 1.1 eV deeper than in HSE06, so that charge's energy and levels aren't settled.", "These numbers aren't settled, and are only for information. The charges that came out stable are +1, 0 and −1. With the Fermi level at the valence-band top, the formation energy came out at 3.38 eV at a charge of 0. A localised carrier's energy is from an orbital of the distorted cell without it, and moves with its band edge from r²SCAN to HSE06. Counted from the valence-band top, the runs put the level (+1/0) at 3.98 eV and the level (0/−1) at 4.78 eV.", "H₂ is taken as no richer than at 1000 K and 1 bar, and all else is at 0 K. Steam and hydrogen's other gaseous compounds are counted only as solids at 0 K, so in a crystal that hydrogen reduces easily the true formation energy is higher. With the Fermi level less than 0.59 eV above the valence-band top its energy is below zero, so it would form until it had pushed the Fermi level back."], "on_the_method": {"known_error": "This sort of defect wasn't checked systematically, but donors' levels deeper than 0.1 eV were 0.4 eV from measured ones on average, and anion vacancies' 0.6 eV; formation energies were 0.5 eV off for Schottky and Frenkel pairs, nearly all in halides, and a like calculation of neutral oxygen vacancies was 0.8 eV off."}}, "run_times": {"this_property": ["Our DFT code, r²SCAN single point (12 atoms, 84 k-points): 6 s on 4 vCPUs (AMD EPYC).", "Our DFT code, HSE06 single point with band energies (12 atoms, 60 k-points, bands at 2 k-points): 35 s on 16 vCPUs (AMD EPYC).", "Our DFT code, r²SCAN single point with band energies (12 atoms, 192 k-points, bands at 4 k-points): 11 s on 4 vCPUs (AMD EPYC).", "Our DFT code, r²SCAN DFPT Γ-point phonons, permittivity and Born charges with their ground state (12 atoms, 84 k-points, further k-points of its own for the field's response): 22 s on 16 vCPUs (AMD EPYC).", "pydefect, finite-size charge corrections, 17 runs: 2 to 3 s each on 4 vCPUs, summing to 38 s.", "Its runs, timed or not, include those on the perfect crystal, and any on an element, but not those behind its hull of competing phases."]}}